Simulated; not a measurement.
{"formula": "Ba2BiInSe5", "space_group": "Cmc2_1", "property": "point defect", "of": {"defect": "Bi on Ba's site", "site": ["Ba", "4a", 0, 0.1134, 0]}, "method": {"name": "HSE06 supercell at one k-point, with the atoms held where r²SCAN+rVV10 left them after a search in PBEsol, and corrected for its size", "program": "VASP 6.6.1, with our DFT code for the band gap and the permittivities, and pydefect 0.10.1 for the correction", "known_error": "This sort of defect wasn't checked systematically, but donors' levels deeper than 0.1 eV were 0.3 eV from measured ones on average, and anion vacancies' 0.5 eV."}, "notes": ["Charges from +3 to +1 were calculated, in a supercell of 54 atoms whose images lie 11.5 Å apart. There, at one mean-value k-point, away from Γ, VASP relaxed eleven defect structures with PBEsol, and then, with r²SCAN+rVV10, the best at each charge that the defect held. A relaxation stops, often at its first step in the second functional, once it is predicted to gain under 4 meV more in the first or 8 meV in the second, and that gain is counted. One that runs out of steps may have up to 50 meV left. The size correction (after Kumagai and Oba) uses a static permittivity of 16 to 37 by axis. Of two sites it is on the one that is lowest at a charge of +3, by 0.22 eV in PBEsol. Its other charges were started only there, and on another site its levels may differ.", "Only the nearest neighbours are listed, so longer bonds may be left out.", "A shallow level's depth isn't the hybrid's own, since the model takes its mass and permittivity from the study in r²SCAN."], "caution": "Some of these results are doubtful; see the notes after them.", "values": {"host_band_gap_eV": 1.78, "stable_charges": [1, 0], "further_charges_may_be_stable": true, "transition_levels": [{"charges": "+1/0", "above_valence_band_eV": 1.78, "below_conduction_band_eV": 0.0, "kind": "shallow donor"}]}, "structure": {"cell": {"a": 4.325, "b": 19.093, "c": 13.23}, "sites": [["Ba", "4a", 0, 0.1134, 0], ["Ba", "4a", 0, 0.129, 0.3735], ["Bi", "4a", 0, 0.2163, 0.6632], ["In", "4a", 0, 0.442, 0.2438], ["Se", "4a", 0, 0.045, 0.6322], ["Se", "4a", 0, 0.2847, 0.0177], ["Se", "4a", 0, 0.3125, 0.32], ["Se", "4a", 0, 0.3585, 0.6843], ["Se", "4a", 0, 0.4957, 0.914]], "relaxed_in": "r²SCAN+rVV10", "starting_structure": "a measured one from the Crystallography Open Database"}, "ground_state": {"method": "r²SCAN+rVV10", "program": "our DFT code", "energy_above_hull_meV_per_atom": 0, "magnetic_order": "none"}, "notes_on_the_results": {"notes": ["VASP then ran HSE06 on one of the defect's structures and on the perfect cell, with the atoms held. Those are the states that were stable in r²SCAN or might become so, and the hybrid hasn't tested any other charge. The valence-band top is the perfect cell's highest level, moved by r²SCAN's step from its k-point to the true top, and the gap of 1.8 eV is HSE06's by our DFT code. These values leave out spin–orbit coupling, which narrows the ground state's gap by 0.10 eV.", "As the Fermi level rises through the gap, the defect's charge goes from +1 to 0. (+1/0) is shallow: no supercell had that charge, and a hydrogen-like model with a calculated band mass of 0.24 free-electron masses binds it by under 0.01 eV. No negative state was found to be stable in the gap.", "Counting from the valence-band top, the study from r²SCAN+rVV10's energies, in the same gap, has (+1/0) shallow, under 0.01 eV from the conduction-band bottom by a hydrogen-like model.", "At a charge of +1, it has 7 Se at 2.85 to 3.50 Å, where Ba had 8 Se at 3.28 to 3.51 Å (of which 1 Se is now 3.87 Å away), and lies 0.4 Å off the site.", "No run was made at a charge of 0, so a deeper state there isn't ruled out. No run was made at a negative charge, since the search stops where PBEsol shows no level of the defect's own for more electrons, so such a state isn't ruled out.", "The remaining notes are on the crystal's structure and ground state.", "Spin–orbit coupling narrows the gap in r²SCAN+rVV10 little, if at all. In our tests on such compounds of Pb, Bi or Po, that gap was typically 20 to 30% narrower than HSE06's, which may itself be too wide."]}, "run_times": {"this_property": ["Our DFT code, r²SCAN single point, 2 runs (18 atoms): 53 s (20 k-points) and 2.5 min (80 k-points) on 4 vCPUs (Intel Xeon).", "Our DFT code, r²SCAN single point with band energies (18 atoms, 20 k-points, bands at 48 k-points): 37 s on 16 vCPUs (AMD EPYC).", "Our DFT code, r²SCAN single point with band energies, 3 runs (18 atoms): from 70 s (20 k-points, bands at 6 k-points) to 82 s (60 k-points, bands at 4 k-points) on 4 vCPUs (Intel Xeon), summing to 3.9 min.", "Our DFT code, HSE06 single point with band energies (18 atoms, 24 k-points, bands at 1 k-point): 3.5 min on 32 vCPUs (AMD EPYC).", "Our DFT code, r²SCAN DFPT Γ-point phonons, permittivity and Born charges with their ground state (18 atoms, 40 k-points, further k-points of its own for the field's response): 18 min on 4 vCPUs (Intel Xeon 6975P-C).", "pydefect, finite-size charge corrections, 13 runs: 2 to 4 s each on 4 vCPUs, summing to 36 s.", "Its runs, timed or not, include those on the perfect crystal, and the semilocal search for the defect's structures."]}}